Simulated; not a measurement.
{"title": "On fluorinated α-Al₂O₃(0001), with 10.2 F per nm², one Al atom takes 3 OH in exchange for the surface's halide", "sort": "ligand exchange", "process": "A model of a step in thermal atomic layer etching. Materials and reagents are varied systematically, so this pair needn't be a known or workable etch.", "surface": "fluorinated α-Al₂O₃(0001), with 10.2 F per nm². The reacting atom is one of the top Al atoms, chosen for its bonds to F. As prepared it has 2 O and 2 F as neighbours, of which 1 F is terminal. But the starting surface here is a rebuilt form that a search found, 0.97 eV below the prepared one in r²SCAN+rVV10, in which the Al atom has moved 5.5 Å and has 3 F and 3 O as neighbours.", "notation": "Each energy is that of its equation's right side less the left, so it's negative where energy is released. What isn't in square brackets is a gas.", "series": [{"series": "On fluorides and fluorinated surfaces, a metal atom takes 3 OH in exchange for the surface's halide", "what_changes": "the surface", "here": "fluorinated α-Al₂O₃(0001), with 10.2 F per nm²"}, {"series": "On fluorinated α-Al₂O₃(0001), with 10.2 F per nm², one Al atom takes 3 of an anionic ligand in exchange for the surface's halide", "what_changes": "the ligand", "here": "OH"}, {"series": "On fluorinated α-Al₂O₃(0001), with 10.2 F per nm², one Al atom takes one OH after another", "what_changes": "their number", "here": 3}, {"series": "On fluorides and fluorinated surfaces, a metal atom takes as many OH as its valence", "what_changes": "the surface", "here": "fluorinated α-Al₂O₃(0001), with 10.2 F per nm²"}], "method": {"slab": "The slab was cut from the bulk crystal, with 4 Al–O₃–Al layers, of which the lowest is held. Some of the top layer's O were each exchanged for two F, at places that were sought with the learned potential PET-MAD and ranked in r²SCAN+rVV10. Its back has the same ending, which is held too. For this record DFT relaxed all but the 42 held atoms of the slab's 154 (Al₅₆O₇₀F₂₈), in a periodic cell of 12.58 by 12.58 Å at 120° (1.37 nm²) that is 30 Å high.", "dft": "Plane-wave PAW DFT in our DFT code, with a cutoff of 570 eV (around which the plane waves fade out), the Γ point alone, Gaussian smearing of 0.02 eV and a dipole correction. Each gas is one molecule in a box, at the same cutoff. Structures were converged on r²SCAN+rVV10's own forces, to 0.03 eV/Å unless a doubt says otherwise, by our optimiser, in which a learned potential only chooses the next point. Each energy is then a single point with a search for lower electronic states, magnetic ones included. The values in HSE06-D3(BJ), rev-vdW-DF2, RPBE and ωB97M-V are such single points on r²SCAN+rVV10's structures, and not those methods' own minima or saddles. RPBE has no dispersion term, so can put a state that dispersion binds, as it does a large adsorbed molecule, far too high.", "search": "Each changed surface was searched with the potential PET-MAD-S 1.6, learned from r²SCAN without spin, with D3(BJ) added, in 432 to 672 relaxations from random starts, short hot dynamics, ligands placed anew and hops of anions. Only forms in which every ligand is whole and bonded to the reacting atom, and no other metal atom has moved by over 1.6 Å, were counted. Those counts include a deeper search, from new starts and with more moves of anions, for the starting surface, the surface with 2 OH on its Al atom and 2 F fewer, the surface with 3 OH on its Al atom and 3 F fewer and the surface without its Al atom and 3 F. The prepared surface stays the start unless DFT puts another form over 0.1 eV lower. A further search began from a form of the state before that DFT had relaxed. The vacancy was also searched without the limit on moves, which found nothing over 0.1 eV below the given form. More starts were then made from these states' forms and their relatives' (with other ligands, or more or fewer, on this slab or a like one), and most were first relaxed and ranked with a second learned potential. Such a start led DFT to the given form of [the starting surface], [the surface with 2 OH on its Al atom and 2 F fewer] and [the surface without its Al atom and 3 F]. This record's counts and times leave out that ranking, and the starts that weren't kept. Molecules' shapes and spins were searched with the learned potential OrbMol-v2. DFT relaxed the lowest one or few of each, and its own lowest is given. A lower form may exist."}, "known_errors": ["This sort missed our check against the temperatures at which chlorosilanes and TiCl₄ begin to etch fluoride powders, which tests only an order. Over 17 cases, the energy of an atom's whole removal from one flat face in r²SCAN+rVV10 put 28 of 38 like pairs (74%) in the measured order, where the mark was 75% and chance gives 50%. Those cases rest on seven slabs, and no other ligand or sort of surface was tested.", "A search with twice the effort and another seed led DFT to a form of one of the changed surfaces over 0.1 eV lower in 11 of 46 repeated cases (by up to 1.33 eV). Those repeats were made without any deeper search. On halides, slabs with 1.5 to 2.1 times the atoms changed 12 cases' energies by 0.076 eV on average (2.1% of their mean size), and by at most 0.22. VASP, on the same structures and where it found the same total moments, changed 26 cases' energies by 0.035 eV on average (1.3% of their mean size), and by at most 0.18. A finer k-mesh changed 24 cases' energies by 0.007 eV on average (0.2% of their mean size), and by at most 0.08.", "With two or more ligands on the atom, one search alone can miss a far lower form. ", "Molecules and crystals passed our check of the changes between like cases, against measured or tabulated enthalpies, which include the vibrations that these energies lack. r²SCAN+rVV10's mean errors, with their shares of the enthalpies' mean size, were 0.17 eV (5%) for 19 sublimations of halides, 0.10 eV (9%) for 13 gaseous dimers and adducts, 0.31 eV (33%) for 9 gas reactions that each exchange two to four F for Cl (half of it from InF₃ alone) and 0.33 eV (35%) for 4 reactions that form gaseous acetylacetonates. In the first two groups its values mostly lie above the enthalpies. On r²SCAN+rVV10's structures the four shares were 4, 8, 50 and 52% in HSE06-D3(BJ); 11, 10, 39 and 46% in rev-vdW-DF2; 43, 42, 41 and 53% in RPBE; 4, 5, 35 and 24% in ωB97M-V.", "Energies are electronic ones, extrapolated to no smearing, with no zero-point, thermal or entropy terms and no spin–orbit coupling. They hold for this slab and coverage, and the slab's size wasn't varied for this case.", "These are differences between minima. No barrier was calculated, nor any decomposition of the ligands, and each gas is the one written molecule, though some would condense or form larger ones."], "values": [{"quantity": "energy to take up the last ligand from its acid", "definition": "[the surface with 2 OH on its Al atom and 2 F fewer] + H₂O → [the surface with 3 OH on its Al atom and 3 F fewer] + HF", "eV": {"r²SCAN+rVV10": 0.22, "HSE06-D3(BJ)": 0.16, "rev-vdW-DF2": 0.19, "RPBE": 0.28, "ωB97M-V": 0.18}, "agreement": "The 4 methods with dispersion agree on the sign, and span 0.06 eV, or 27% of r²SCAN+rVV10's value. RPBE, without dispersion, has the same sign as r²SCAN+rVV10."}, {"quantity": "energy for the atom to leave with its ligands", "definition": "[the surface with 3 OH on its Al atom and 3 F fewer] → [the surface without its Al atom and 3 F] + Al(OH)₃", "eV": {"r²SCAN+rVV10": 5.81, "HSE06-D3(BJ)": 5.75, "rev-vdW-DF2": 5.25, "RPBE": 4.0, "ωB97M-V": 5.7}, "agreement": "The 4 methods with dispersion agree on the sign, and span 0.56 eV, or 10% of r²SCAN+rVV10's value. RPBE, without dispersion, has the same sign as r²SCAN+rVV10."}, {"quantity": "energy for the atom to leave as its plain halide", "definition": "[the starting surface] → [the surface without its Al atom and 3 F] + AlF₃", "eV": {"r²SCAN+rVV10": 4.46, "HSE06-D3(BJ)": 4.29, "rev-vdW-DF2": 3.89, "RPBE": 2.86, "ωB97M-V": 4.3}, "agreement": "The 4 methods with dispersion agree on the sign, and span 0.57 eV, or 13% of r²SCAN+rVV10's value. RPBE, without dispersion, has the same sign as r²SCAN+rVV10."}, {"quantity": "energy of the whole removal from this site", "definition": "[the starting surface] + 3 H₂O → [the surface without its Al atom and 3 F] + Al(OH)₃ + 3 HF", "eV": {"r²SCAN+rVV10": 5.91, "HSE06-D3(BJ)": 5.67, "rev-vdW-DF2": 5.3, "RPBE": 4.33, "ωB97M-V": 5.7}, "agreement": "The 4 methods with dispersion agree on the sign, and span 0.61 eV, or 10% of r²SCAN+rVV10's value. RPBE, without dispersion, has the same sign as r²SCAN+rVV10."}], "notes": ["In the search for the surface with 3 OH on its Al atom and 3 F fewer, the learned potential met a form 0.22 eV below its own lowest, in which a ligand was no longer bonded to the reacting atom, and which DFT didn't calculate. That form was passed over, so the state may be metastable."], "states": {"about": "All of these are r²SCAN+rVV10's, unless a key names another method. An atom's number is its place in the cell, and a bonded neighbour is any atom within about 1.3 times the sum of the covalent radii. A slab's gap and edges are those of the whole thin slab at its k-points, surface states and underside included, so they aren't the material's own. Where a molecule has no bound empty level, its LUMO is a state of its box. The dipole is the whole cell's, and is positive where its positive end is on top. Numbers differ from state to state. Positions are those of the reacting atom, its ligands and their bonded neighbours, or of the atoms around a vacancy, with the vacuum along +z.", "each": [{"state": "the starting surface", "formula": "Al₅₆O₇₀F₂₈", "other_starts_relaxed_by_dft_lie_higher_by_eV": [0.2, 0.27, 0.4, 0.97], "bonded_neighbours_Å": {"Al144": "F136 1.73, F149 1.85, F150 1.91, O127 1.89, O125 1.92, O121 1.93"}, "bonds_that_tie_it_to_the_surface_Å": {"Al144": [1.73, 1.85, 1.89, 1.91, 1.92, 1.93]}, "bader_charges_e": {"Al144": 2.62}, "gap_eV": {"r²SCAN+rVV10": 5.84, "HSE06-D3(BJ)": 6.89}, "band_edges_from_the_vacuum_eV": {"r²SCAN+rVV10": {"highest_filled": -8.89, "lowest_empty": -3.05}, "HSE06-D3(BJ)": {"highest_filled": -9.8, "lowest_empty": -2.9}}, "dipole_e_Å": 0.89, "positions_Å": "O121 10.51 3.51 14.92; O125 9.64 1.13 14.73; O127 12.09 1.51 14.76; F136 9.49 2.67 16.96; Al144 10.77 1.96 16.04; F149 10.54 0.27 16.77; F150 12.40 2.51 16.88"}, {"state": "the surface with 2 OH on its Al atom and 2 F fewer", "formula": "Al₅₆H₂O₇₂F₂₆", "other_starts_relaxed_by_dft_lie_higher_by_eV": [0.24, 0.29, 0.29, 0.31, 0.89, 1.57, 1.88], "bonded_neighbours_Å": {"Al144": "F149 1.74, O153 1.88, O127 1.91, O155 1.92, O125 1.93, O121 1.98"}, "bonds_that_tie_it_to_the_surface_Å": {"Al144": [1.74, 1.91, 1.93, 1.98]}, "ligands'_bonds_to_metal_atoms_Å": ["OH: O153–Al143 1.82, O153–Al144 1.88", "OH: O155–Al144 1.92, O155–Al145 1.80"], "rise_from_its_starting_place_Å": 0.05, "bader_charges_e": {"Al144": 2.61, "O153": -1.48, "O155": -1.48, "sum over the ligands": -1.7}, "gap_eV": {"r²SCAN+rVV10": 5.78, "HSE06-D3(BJ)": 6.76}, "dipole_e_Å": 1.46}, {"state": "the surface with 3 OH on its Al atom and 3 F fewer", "formula": "Al₅₆H₃O₇₃F₂₅", "other_starts_relaxed_by_dft_lie_higher_by_eV": [0.2, 0.69, 0.69, 1.62, 1.62, 1.83], "bonded_neighbours_Å": {"Al143": "O156 1.77, O154 1.90, O127 1.92, O152 1.94, O125 1.95, O121 1.99"}, "bonds_that_tie_it_to_the_surface_Å": {"Al143": [1.92, 1.95, 1.99]}, "ligands'_bonds_to_metal_atoms_Å": ["OH: O152–Al143 1.94, O152–Al144 1.80", "OH: O154–Al142 1.83, O154–Al143 1.90", "OH: O156–Al140 1.87, O156–Al143 1.77"], "rise_from_its_starting_place_Å": 0.07, "bader_charges_e": {"Al143": 2.6, "O152": -1.48, "O154": -1.48, "O156": -1.49, "sum over the ligands": -2.56}, "gap_eV": {"r²SCAN+rVV10": 5.75, "HSE06-D3(BJ)": 6.7}, "band_edges_from_the_vacuum_eV": {"r²SCAN+rVV10": {"highest_filled": -7.8, "lowest_empty": -2.05}, "HSE06-D3(BJ)": {"highest_filled": -8.69, "lowest_empty": -1.98}}, "dipole_e_Å": 1.76, "positions_Å": "O121 10.50 3.51 14.91; O125 9.63 1.13 14.76; O127 12.09 1.51 14.77; Al140 8.85 4.01 15.77; Al142 9.90 -0.56 15.30; Al143 10.79 1.94 16.10; Al144 13.45 2.43 15.43; O152 12.46 2.46 16.93; H153 12.54 3.02 17.71; O154 10.51 0.21 16.84; H155 11.15 -0.25 17.39; O156 9.55 2.81 17.03; H157 9.08 2.61 17.83"}, {"state": "H₂O", "formula": "H₂O", "bonded_neighbours_Å": {"H1": "O2 0.96"}, "bader_charges_e": {"H1": 0.57, "O2": -1.14}}, {"state": "HF", "formula": "HF", "bonded_neighbours_Å": {"H1": "F2 0.92"}, "bader_charges_e": {"H1": 0.72, "F2": -0.72}}, {"state": "the surface without its Al atom and 3 F", "formula": "Al₅₅O₇₀F₂₅", "other_starts_relaxed_by_dft_lie_higher_by_eV": [0.55, 0.56, 0.66, 0.76, 0.76, 0.93], "bonded_neighbours_Å": {"O125": "Al143 1.69, Al119 1.81, Al106 1.92", "O127": "Al144 1.74, Al113 1.78, Al106 1.87", "O121": "Al141 1.74, Al117 1.78, Al106 1.86", "Al141": "F147 1.64, F134 1.88, O133 1.74, O121 1.74", "Al143": "O125 1.69, O120 1.70, O129 1.71", "F148": "Al144 1.64", "Al119": "O133 1.77, O125 1.81, O88 1.90, O101 1.94, O98 2.00, F136 1.81", "F136": "Al119 1.81, Al110 1.83"}, "gap_eV": {"r²SCAN+rVV10": 5.66, "HSE06-D3(BJ)": 6.65}, "dipole_e_Å": 0.97, "positions_Å": "Al119 8.04 1.61 13.92; O121 10.47 3.60 14.77; O125 9.54 1.13 14.81; O127 12.18 1.55 14.78; F136 6.96 0.37 14.67; Al141 8.96 3.99 15.53; Al143 9.84 -0.53 15.00; F148 13.44 2.67 17.14"}, {"state": "Al(OH)₃", "formula": "AlH₃O₃", "other_starts_relaxed_by_dft_lie_higher_by_eV": [0.06], "bonded_neighbours_Å": {"Al1": "O6 1.69, O4 1.69, O2 1.69"}, "bader_charges_e": {"Al1": 2.55, "O2": -1.44, "O4": -1.44, "O6": -1.44}, "homo_lumo_gap_eV": {"r²SCAN+rVV10": 6.64, "HSE06-D3(BJ)": 7.45}, "positions_Å": "Al1 8.72 7.67 8.20; O2 10.29 7.19 8.57; H3 10.50 6.42 9.10; O4 7.41 6.78 8.77; H5 6.50 7.01 8.59; O6 8.45 9.05 7.26; H7 9.16 9.59 6.91"}, {"state": "AlF₃", "formula": "AlF₃", "bonded_neighbours_Å": {"Al1": "F4 1.63, F3 1.63, F2 1.63"}, "bader_charges_e": {"Al1": 2.6, "F4": -0.87}}]}, "run_times": ["r²SCAN+rVV10 relaxation in our DFT code, with the learned potential PET-MAD choosing the steps, 43 runs (150 to 157 atoms): 63 to 645 s each on 16 vCPUs (AMD EPYC, AMD EPYC 9755, Intel Xeon, Intel Xeon 6975P-C).", "r²SCAN+rVV10 single point in our DFT code, with a search for lower electronic states, 42 runs (150 to 157 atoms): 54 to 229 s each on 16 vCPUs (AMD EPYC, AMD EPYC 9755, Intel Xeon, Intel Xeon 6975P-C).", "search for low forms with the learned potential PET-MAD and D3(BJ), 15 runs (150 to 157 atoms): 872 to 7,473 s each on 16 vCPUs (AMD EPYC, Intel Xeon).", "search for low forms with the learned potential PET-MAD and D3(BJ), 2 runs (154 atoms): 2,964 to 3,187 s each on 32 vCPUs (AMD EPYC, Intel Xeon).", "rev-vdW-DF2 single point in our DFT code, with a search for lower electronic states, 5 runs (150 to 157 atoms): 94 to 110 s each on 16 vCPUs (AMD EPYC 9755, Intel Xeon).", "RPBE single point in our DFT code, with a search for lower electronic states, 5 runs (150 to 157 atoms): 62 to 107 s each on 16 vCPUs (AMD EPYC 9755, Intel Xeon).", "HSE06-D3(BJ) single point in our DFT code, with a search for lower electronic states, 5 runs (150 to 157 atoms): 13 to 24 s each on one H100.", "ωB97M-V single point in our DFT code, with a search for lower electronic states, 5 runs (150 to 157 atoms): 32 to 39 s each on one H100.", "search for a molecule's low forms with the learned potential OrbMol-v2, 4 runs (2 to 7 atoms): 8 to 21 s each on 8 vCPUs (AMD EPYC).", "r²SCAN+rVV10 relaxation of a molecule in our DFT code, with the learned potential OrbMol-v2 choosing the steps, 5 runs (2 to 7 atoms): 12 to 35 s each on 16 vCPUs (AMD EPYC, Intel Xeon).", "r²SCAN+rVV10 single point of a molecule in our DFT code, with a search for lower electronic states, 5 runs (2 to 7 atoms): 29 to 91 s each on 8 vCPUs (AMD EPYC, Intel Xeon).", "rev-vdW-DF2 single point of a molecule in our DFT code, with a search for lower electronic states, 4 runs (2 to 7 atoms): 18 to 55 s each on 8 vCPUs (AMD EPYC, Intel Xeon).", "RPBE single point of a molecule in our DFT code, with a search for lower electronic states, 4 runs (2 to 7 atoms): 9 to 30 s each on 8 vCPUs (AMD EPYC, Intel Xeon).", "HSE06-D3(BJ) single point of a molecule in our DFT code, with a search for lower electronic states, 4 runs (2 to 7 atoms): 19 to 61 s each on 8 vCPUs (AMD EPYC, Intel Xeon).", "ωB97M-V single point of a molecule in our DFT code, with a search for lower electronic states, 4 runs (2 to 7 atoms): 63 to 158 s each on 8 vCPUs (AMD EPYC, Intel Xeon)."]}